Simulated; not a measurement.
{"series": "Er on Pb's site in different crystals", "what_changes": "the host, in order of its band gap", "about": "These values are gathered from the members' own records, and the series may have further members that aren't given here. A pair of members is compared in the methods that have both. The methods disagree on it if two put it in opposite orders, each by more than any stated margin, and it's otherwise too close to tell if one is within that margin. Signs are counted likewise. A percentage is null where the mean size is within the margin. Agreement between methods doesn't show that they're right.", "quantities": [{"quantity": "the donor level, at which it stops being positive, in eV below the conduction-band bottom", "methods_and_checks": ["Each member is one guest atom in a supercell at one k-point, corrected for the cell's size, and usually by a larger cell in r²SCAN, which in narrow gaps has four. With VASP its structures were searched for in PBEsol and relaxed in r²SCAN, with rVV10 where that is named. The hybrids HSE06 and DD-RSH-CAM, in our DFT code, start mainly from those and from each other's, and r²SCAN's levels are set against HSE06's band edges, so the three aren't independent. Spin–orbit coupling is left out. Where an element has several sites, members may be on different ones. A value that isn't settled is left out, and the members' own records have further doubts. On 104 measured levels r²SCAN was 14% of the gap off on average, which passed our mark. It missed on 3d metals on a site and in Ge. On 105 measured levels HSE06 was 13% of the gap off on average, which passed our mark. It missed on 3d metals on a site, on interstitials and in Ge. On 98 measured levels DD-RSH-CAM was 16% of the gap off on average, which passed our mark. It missed on 3d metals on a site, on interstitials, in Ge, on single acceptors, on interstitial hydrogen and on 3d metals. The tests of the method as it's run here weren't blind: the calculation, and our rules for which values count, were refined after results on those cases had been seen, though nothing was fitted to them. In earlier blind tests against measurement, all three passed our mark on hydrogen and missed it on single donors, and r²SCAN passed it on 3d metals and missed it on single acceptors. A level in the gap is never negative, so the tally of signs says nothing here."], "members": [{"member": "PbSe (Fm-3m)", "note": "A hydrogen-like model gives it in each method. Its 4f electrons are held in the core.", "r²SCAN+rVV10": 0.0, "HSE06": 0.0, "DD-RSH-CAM": 0.0}, {"member": "PbS (Fm-3m)", "note": "A hydrogen-like model gives it in each method. Its 4f electrons are held in the core.", "r²SCAN+rVV10": 0.0, "HSE06": 0.0, "DD-RSH-CAM": 0.0}, {"member": "PbTiO3 (P4mm)", "note": "It rests on a trapped carrier's orbital in r²SCAN. Its 4f electrons are held in the core.", "r²SCAN": 0.09, "HSE06": 0.26, "DD-RSH-CAM": 0.95}, {"member": "Pb2ZrTiO6 (R3m)", "note": "It rests on a trapped carrier's orbital in r²SCAN. Its 4f electrons are held in the core.", "r²SCAN": 0.55, "HSE06": 0.77, "DD-RSH-CAM": 1.24}, {"member": "PbZrO3 (Pbam)", "note": "It is (+1/−1) in r²SCAN and HSE06. It isn't settled in DD-RSH-CAM. The host is probably unstable at 0 K. Its 4f electrons are held in the core.", "r²SCAN": 0.33, "HSE06": 0.35}], "agreement": {"margin": 0.05, "all methods": {"on_each_member's_sign": {"agree": 3, "disagree": 0, "too_close_to_tell": 2}, "on_each_pair's_order": {"agree": 7, "disagree": 0, "too_close_to_tell": 1}}, "DD-RSH-CAM against HSE06": {"on_each_member's_sign": {"agree": 2, "disagree": 0, "too_close_to_tell": 2}, "on_each_pair's_order": {"agree": 5, "disagree": 0, "too_close_to_tell": 1}, "mean_difference": 0.29, "mean_absolute_difference_as_percent_of_the_mean_size": 112.6, "mean_absolute_difference_in_changes_between_members_as_percent_of_their_mean_size": 98.8}, "r²SCAN against HSE06": {"on_each_member's_sign": {"agree": 3, "disagree": 0}, "on_each_pair's_order": {"agree": 3, "disagree": 0}, "mean_difference": -0.137, "mean_absolute_difference_as_percent_of_the_mean_size": 29.7, "mean_absolute_difference_in_changes_between_members_as_percent_of_their_mean_size": 39.2}, "r²SCAN+rVV10 against HSE06": {"on_each_member's_sign": {"agree": 0, "disagree": 0, "too_close_to_tell": 2}, "on_each_pair's_order": {"agree": 0, "disagree": 0, "too_close_to_tell": 1}, "mean_difference": 0.0, "mean_absolute_difference_as_percent_of_the_mean_size": null, "mean_absolute_difference_in_changes_between_members_as_percent_of_their_mean_size": null}}}, {"quantity": "formation energy from the elements at 0 K, with the Fermi level in mid-gap, in eV", "methods_and_checks": ["The guest comes from its element at 0 K, and any atom that it replaces returns to its own, so no compound limits their chemical potentials. The Fermi level is in the middle of HSE06's gap, and each method has its own lowest charge there. The elements have r²SCAN's structures and magnetic orders in each method, but for weak moments and moves worth under 0.05 eV, and any change that r²SCAN found in a larger supercell is added in each. Unless it's noted otherwise, the r²SCAN and rev-vdW-DF2 values are VASP's, shifted by our DFT code's difference from it on single points in r²SCAN. The HSE06 value comes from the same code and supercells as its levels, with no dispersion forces. The rev-vdW-DF2 value comes from single points in VASP on r²SCAN's structures and spins, at each charge within 0.5 eV of the lowest in r²SCAN. HSE06's and rev-vdW-DF2's formation energies haven't been checked against measurements."], "members": [{"member": "PbSe (Fm-3m)", "note": "The 4f electrons of Er are held in the core, in the metal too, which may move all these values alike by some tenths of an eV. Its 4f electrons are held in the core.", "r²SCAN+rVV10": -3.62, "HSE06": -3.75, "rev-vdW-DF2": -3.24}, {"member": "PbS (Fm-3m)", "note": "The 4f electrons of Er are held in the core, in the metal too, which may move all these values alike by some tenths of an eV. Its 4f electrons are held in the core.", "r²SCAN+rVV10": -4.14, "HSE06": -4.28, "rev-vdW-DF2": -3.74}, {"member": "PbTiO3 (P4mm)", "note": "The shift of VASP's values is 0.22 eV upwards. The 4f electrons of Er are held in the core, in the metal too, which may move all these values alike by some tenths of an eV. Its 4f electrons are held in the core.", "r²SCAN": -5.94, "HSE06": -6.11, "rev-vdW-DF2": -5.53}, {"member": "Pb2ZrTiO6 (R3m)", "note": "The shift of VASP's values is 0.22 eV upwards. The 4f electrons of Er are held in the core, in the metal too, which may move all these values alike by some tenths of an eV. Its 4f electrons are held in the core.", "r²SCAN": -5.31, "HSE06": -5.44, "rev-vdW-DF2": -5.04}, {"member": "PbZrO3 (Pbam)", "note": "The 4f electrons of Er are held in the core, in the metal too, which may move all these values alike by some tenths of an eV. The host is probably unstable at 0 K. Its 4f electrons are held in the core.", "r²SCAN": -5.56, "HSE06": -5.63, "rev-vdW-DF2": -5.18}], "agreement": {"margin": 0.1, "all methods": {"on_each_member's_sign": {"agree": 5, "disagree": 0}, "on_each_pair's_order": {"agree": 10, "disagree": 0}}, "rev-vdW-DF2 against HSE06": {"on_each_member's_sign": {"agree": 5, "disagree": 0}, "on_each_pair's_order": {"agree": 10, "disagree": 0}, "mean_difference": 0.496, "mean_absolute_difference_as_percent_of_the_mean_size": 9.8, "mean_absolute_difference_in_changes_between_members_as_percent_of_their_mean_size": 7.4}, "r²SCAN against HSE06": {"on_each_member's_sign": {"agree": 3, "disagree": 0}, "on_each_pair's_order": {"agree": 3, "disagree": 0}, "mean_difference": 0.123, "mean_absolute_difference_as_percent_of_the_mean_size": 2.2, "mean_absolute_difference_in_changes_between_members_as_percent_of_their_mean_size": 14.9}, "r²SCAN+rVV10 against HSE06": {"on_each_member's_sign": {"agree": 2, "disagree": 0}, "on_each_pair's_order": {"agree": 1, "disagree": 0}, "mean_difference": 0.135, "mean_absolute_difference_as_percent_of_the_mean_size": 3.4, "mean_absolute_difference_in_changes_between_members_as_percent_of_their_mean_size": 1.9}}}]}